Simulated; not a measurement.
{"formula": "CsRbNa2Br4", "space_group": "P2/m", "property": "relaxed structure and formation energy", "method": {"name": "r²SCAN+rVV10", "program": "dft"}, "notes": ["A learned potential took the relaxation's first steps, and DFT finished it. No distortion of lower symmetry was looked for, except any that an order of spins or orbitals brings, so the crystal may be unstable against one.", "The hull is built from a list of measured and predicted phases of these elements, in the same method. Most of those were relaxed by a learned potential and then loosely by DFT, which in a few left the potential's cell as it was.", "A label such as Na1 counts that element's sites, in the structure's order.", "The formation energy is relative to bcc Cs, bcc Rb, bcc Na and solid Br₂.", "Our list of phases has no other structure of this formula, so none was compared.", "The gap of a halide in r²SCAN+rVV10 is typically 25 to 35% too narrow, by our tests."], "structure": {"cell": {"a": 7.78, "b": 4.477, "c": 8.156, "beta": 108.45}, "sites": [["Cs", "1a", 0, 0, 0], ["Rb", "1e", 0.5, 0.5, 0], ["Na", "1f", 0, 0.5, 0.5], ["Na", "1g", 0.5, 0, 0.5], ["Br", "2m", 0.243, 0, 0.7076], ["Br", "2n", 0.2731, 0.5, 0.2986]], "relaxed_in": "r²SCAN+rVV10", "before_relaxation": {"source": "a calculated one from the Alexandria database", "space_group": "P2/m", "cell": {"a": 8.036, "b": 4.633, "c": 8.231, "beta": 109.07}, "sites": [["Cs", "1a", 0, 0, 0], ["Rb", "1e", 0.5, 0.5, 0], ["Na", "1f", 0, 0.5, 0.5], ["Na", "1g", 0.5, 0, 0.5], ["Br", "2m", 0.2426, 0, 0.7104], ["Br", "2n", 0.272, 0.5, 0.2964]]}}, "values": {"formation_energy_eV_per_atom": -1.859, "energy_above_hull_meV_per_atom": 52, "cohesive_energy_eV_per_atom": 3.08, "band_gap_eV": 4.62, "gap_is_direct": true, "least_direct_gap_eV": 4.62, "density_g_per_cm3": 3.6, "volume_Å3_per_atom": 33.68, "magnetic_order": "none", "dimensions_of_bonding": 3, "is_polar": false, "nearest_neighbours_Å": {"Na–Br": 3.0, "Rb–Br": 3.42, "Cs–Br": 3.48}, "neighbours": {"Cs": "6 Br (2 at 3.48 and 4 at 3.49 Å) [CsBr₆ octahedron, angles 80 to 100°]", "Rb": "6 Br (4 at 3.42 and 2 at 3.43 Å) [RbBr₆ octahedron, angles 80 to 100°]", "Na1": "6 Br at 3.07 Å [NaBr₆ octahedron, angles 83 to 97°]", "Na2": "6 Br at 3.00 Å [NaBr₆ octahedron, angles 83 to 97°]", "Br1": "3 Na (1 at 3.00 and 2 at 3.07 Å), 2 Rb at 3.42 Å and 1 Cs at 3.48 Å", "Br2": "3 Na (2 at 3.00 and 1 at 3.07 Å), 1 Rb at 3.43 Å and 2 Cs at 3.49 Å"}, "lowest_mixture_of_other_formulas": [{"formula": "NaBr", "space_group": "Fm-3m", "share_of_atoms": 0.5, "formation_energy_eV_per_atom": -1.8, "structure_is_from": "the Materials Project"}, {"formula": "CsBr", "space_group": "Pm-3m", "share_of_atoms": 0.25, "formation_energy_eV_per_atom": -2.06, "structure_is_from": "the Materials Project"}, {"formula": "RbBr", "space_group": "Pm-3m", "share_of_atoms": 0.25, "formation_energy_eV_per_atom": -1.985, "structure_is_from": "the Materials Project"}], "energy_above_that_mixture_meV_per_atom": 52}, "notes_on_the_results": {"notes": ["Through its 6 Br, each Na shares edges with 6 Na. That count leaves out Cs and Rb.", "The RbBr in the mixture lies 3 meV per atom below its usual form, which is in space group Fm-3m (COD 9009737).", "No moments survive from a start with parallel spins.", "The band gap is direct, at Γ."], "on_the_method": {"known_error": "On compounds with a large volume per atom in our tests, it missed measured formation enthalpies by 0.06 eV per atom and volumes by 1.7% on average. Its competing phases and elements may have used any of our builds. Put on one zero, their energies agreed within 0.13 meV per atom in nine of ten, but about one magnetic run in fifty ended in another state."}}, "run_times": {"relaxation_and_ground_state": ["The learned potential PET-MAD, first guess at the structure, which DFT may not use (8 atoms): 12 s on 4 vCPUs (AMD EPYC).", "r²SCAN+rVV10 single point, 2 runs (8 atoms): 11 s (144 k-points) and 15 s (32 k-points, spin-polarised) on 4 vCPUs (Intel Xeon).", "r²SCAN+rVV10 relaxation (8 atoms, 32 k-points, 4 steps): 9 s on 4 vCPUs (Intel Xeon).", "r²SCAN+rVV10 single point with band energies (8 atoms, 32 k-points, bands at 96 k-points): 8 s on 16 vCPUs (Intel Xeon).", "r²SCAN+rVV10 single point with band energies (8 atoms, 32 k-points, bands at 5 k-points): 6 s on 4 vCPUs (Intel Xeon).", "Together these used 5.7 vCPU-minutes."]}}